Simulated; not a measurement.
{"formula": "MgTi2O5", "space_group": "Cmcm", "property": "effective masses", "method": {"name": "r²SCAN without spin–orbit coupling or phonons, as the bare bands' conductivity masses, averaged over each edge's carriers at 300 K", "program": "The DFT code and BoltzTraP2 26.3.1", "known_error": "In our tests against HSE06 with spin–orbit coupling, r²SCAN's mean masses were 8% off for the electrons of 12 semiconductors and 13% off for the holes of nine, which were mostly too light."}, "notes": ["A carrier's mass is the harmonic mean over directions.", "The distance to the next band is the least at one k-point, among the states within 0.1 eV of the edge.", "Values are capped at 50 mₑ. A heavier mass is only rough, and the interpolation's noise can make it far too light.", "Coordinates of k are in the reciprocal axes of the conventional cell.", "The remaining notes are on the crystal's structure and ground state.", "A crystal with this formula and space group has been made, but this one began from another, predicted structure, and needn't have the same arrangement of atoms.", "In a wide-gap oxide of Ti, V, Nb, Ta, Mo or W, the gap in r²SCAN is typically 0 to 15% below the measured edge of absorption, by our tests."], "caution": "The crystal's structure or ground state is in some doubt; see the notes after the results.", "values": {"electron_mass_mₑ": 1.5, "electron_masses_by_direction_mₑ": {"along a": 0.82, "along c": 1.2, "along b": "over 50"}, "electron_density_of_states_mass_mₑ": 2.9, "effective_density_of_conduction_states_at_300_K_per_cm3": 1.3e+20, "conduction_bottom_at": "zone-boundary point k = (0, 1, 0)", "distance_to_the_next_conduction_band_eV": 0.3, "hole_mass_mₑ": 2.1, "hole_masses_by_direction_mₑ": {"along c": 0.84, "along b": 9.1, "along a": 10}, "hole_density_of_states_mass_mₑ": 3.5, "effective_density_of_valence_states_at_300_K_per_cm3": 1.7e+20, "valence_top_at": "Γ", "distance_to_the_next_valence_band_eV": 0.38}, "structure": {"cell": {"a": 3.702, "b": 9.998, "c": 11.325}, "sites": [["Mg", "4c", 0, 0.1035, 0.25], ["Ti", "8f", 0, 0.2025, 0.5983], ["O", "4c", 0, 0.7002, 0.25], ["O", "8f", 0, 0.0387, 0.6285], ["O", "8f", 0, 0.2383, 0.0773]], "relaxed_in": "r²SCAN", "starting_structure": "a calculated one from the Materials Project"}, "ground_state": {"method": "r²SCAN", "program": "dft", "energy_above_hull_meV_per_atom": 105, "magnetic_order": "none"}, "notes_on_the_results": {"notes": ["Electrons, whose edge lies at the zone-boundary point k = (0, 1, 0): 0.82 mₑ along a, 1.21 along c and 83 along b, with a harmonic mean of 1.46. Their density-of-states mass, with all bands and valleys, is 2.92 mₑ. At the edge's own wavevector, the next band lies 0.66 eV higher. Among the states within 0.1 eV of the edge, that vertical distance falls to about 0.30 eV.", "The remaining notes are on the crystal's structure and ground state.", "The crystal lies 105 meV per atom above another structure of this formula, one from the Materials Project in space group Cmcm too but with its atoms arranged differently."]}, "run_times": {"this_property": ["r²SCAN single point with band energies, 2 runs (16 atoms, 48 k-points): 8 s (bands at 44 k-points) and 12 s (bands at 60 k-points) on 4 vCPUs (AMD EPYC).", "r²SCAN single point with band energies, 4 runs (16 atoms, 48 k-points): from 8 s (bands at 247 k-points) to 15 s (bands at 320 k-points) on 16 vCPUs (AMD EPYC), summing to 46 s.", "BoltzTraP2, band interpolation and Boltzmann transport (16 atoms, 4 bands, 596 irreducible k-points): 42 s on 4 vCPUs (AMD EPYC).", "Together these used 16 vCPU-minutes."]}}